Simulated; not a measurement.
{"formula": "Ca3CoFeO6", "space_group": "R-3c", "property": "relaxed structure and formation energy", "method": {"name": "r²SCAN+U (U = 2.3 eV on Co and 2.5 eV on Fe)", "program": "dft", "known_error": "On oxides and halides with a U in our tests, it missed measured formation enthalpies by 0.03 eV per atom and volumes by 1% on average. Its competing phases and elements may have used any of our builds. Put on one zero, their energies agreed within 0.13 meV per atom in nine of ten, but about one magnetic run in fifty ended in another state."}, "notes": ["A learned potential took the relaxation's first steps, and DFT finished it. No distortion of lower symmetry was looked for, except any that an order of spins or orbitals brings, so the crystal may be unstable against one.", "The hull is built from a list of measured and predicted phases of these elements, in the same method. Most of those were relaxed by a learned potential and then loosely by DFT, which in a few left the potential's cell as it was.", "The energies of the metals with a U, and of O₂, F₂ and Cl₂, each have a shift that is fitted to measured formation enthalpies.", "The formation energy is relative to fcc Ca, Co's fitted energy, Fe's fitted energy and O₂'s fitted energy.", "Our list of phases has no other structure of this formula, so none was compared.", "Its gap is called direct or indirect in the zone of the magnetic cell, which is twice as large as the crystal's primitive cell and folds its bands.", "In our tests on oxides, the gap in r²SCAN with a U missed measured ones by 0.5 eV on average, and was about as often too wide as too narrow.", "r²SCAN+U can choose the wrong magnetic order, or give one to a crystal that really has none."], "structure": {"cell": {"a": 9.074, "c": 10.396}, "sites": [["Ca", "18e", 0.3689, 0, 0.25], ["Co", "6b", 0, 0, 0], ["Fe", "6a", 0, 0, 0.25], ["O", "36f", 0.0219, 0.1754, 0.3856]], "relaxed_in": "r²SCAN+U (U = 2.3 eV on Co and 2.5 eV on Fe)", "before_relaxation": {"source": "a guess, made by putting other elements into another crystal's structure, and relaxing or resizing it with learned potentials", "space_group": "R-3c", "cell": {"a": 9.091, "c": 10.349}, "sites": [["Ca", "18e", 0.3701, 0, 0.25], ["Co", "6b", 0, 0, 0], ["Fe", "6a", 0, 0, 0.25], ["O", "36f", 0.022, 0.1752, 0.3861]]}}, "values": {"formation_energy_eV_per_atom": -2.508, "energy_above_hull_meV_per_atom": 0, "band_gap_eV": 2.51, "gap_is_direct": false, "least_direct_gap_eV": 2.53, "density_g_per_cm3": 4.45, "volume_Å3_per_atom": 11.23, "magnetic_order": "antiferromagnetic", "kind_of_order_is_decided_in_this_method": true, "net_moment_μB_per_formula_unit": 0.0, "dimensions_of_bonding": 3, "is_polar": false, "nearest_neighbours_Å": {"Co–O": 1.92, "Fe–O": 2.06, "Ca–O": 2.34}, "neighbours": {"Ca": "8 O at 2.34 to 2.54 Å", "Co": "6 O at 1.92 Å [CoO₆ octahedron, angles 86 to 94°]", "Fe": "6 O at 2.06 Å [FeO₆ trigonal prism]", "O": "1 Co at 1.92 Å, 1 Fe at 2.06 Å (Co–O–Fe 82°) and 4 Ca at 2.34 to 2.54 Å"}, "shortest_distances_of_other_pairs_Å": {"Co–Fe": 2.6, "Ca–Co": 3.0, "Ca–Fe": 3.35, "Ca–Ca": 3.36}, "lowest_mixture_of_other_formulas": [{"formula": "Ca2Fe2O5", "space_group": "Pnma", "share_of_atoms": 0.409, "formation_energy_eV_per_atom": -2.452, "structure_is_from": "the Materials Project"}, {"formula": "CaCo2O4", "space_group": "Pmmn", "share_of_atoms": 0.318, "formation_energy_eV_per_atom": -1.879, "structure_is_from": "the Materials Project"}, {"formula": "CaO", "space_group": "Fm-3m", "share_of_atoms": 0.273, "formation_energy_eV_per_atom": -3.293, "structure_is_from": "the Materials Project"}], "energy_above_that_mixture_meV_per_atom": -9}, "notes_on_the_results": {"notes": ["The relaxed crystal is itself among the listed phases, one built by analogy with a form of Ca₃FeRhO₆.", "Occupations of the d shells' natural orbitals, out of 1 for each spin, with U = 2.3 eV on Co and 2.5 eV on Fe: Co, majority 0.99 × 2, 0.98, 0.35 × 2 and minority 0.99 × 3, 0.34 × 2; Fe, majority 1.00 × 3, 0.99 × 2 and minority 0.26 × 2, 0.13 × 2, 0.10."]}, "run_times": {"relaxation_and_ground_state": ["The learned potential PET-OMat, first guess at the structure, which DFT may not use (22 atoms): 12 s on 4 vCPUs (AMD EPYC).", "r²SCAN+U single point, 12 runs (22 atoms): from 10 s (30 k-points, light settings) to 48 s (36 k-points, spin-polarised) on 4 vCPUs, summing to 5.9 min.", "r²SCAN+U single point, 28 runs (spin-polarised): from 10 s (22 atoms, 32 k-points, light settings) to 3.9 min (22 atoms, 160 k-points) on 16 vCPUs, summing to 18 min.", "r²SCAN+U search for the lowest filling of the orbitals, 3 runs (22 atoms, spin-polarised, light settings): from 95 s (12 k-points) to 8.2 min (3×3×3 k-mesh) on 4 vCPUs, summing to 17 min.", "r²SCAN+U search for the lowest filling of the orbitals (44 atoms, 6 k-points, spin-polarised, light settings): 1.9 min on 16 vCPUs (AMD EPYC).", "r²SCAN+U relaxation, 10 runs: from 15 s (22 atoms, 36 k-points, 9 steps) to 91 s (22 atoms, 96 k-points, spin-polarised, 14 steps) on 16 vCPUs, summing to 7.3 min.", "r²SCAN+U relaxation (22 atoms, 36 k-points, spin-polarised, 7 steps): 2.1 min on 4 vCPUs (Intel Xeon).", "r²SCAN+U single point (22 atoms, 32 k-points, light settings): 27 s on 4 vCPUs (Intel Xeon).", "r²SCAN+U single point with band energies, 2 runs (44 atoms, 80 k-points, spin-polarised): 85 s (bands at 41 k-points) and 2.8 min (bands at 43 k-points) on 16 vCPUs (Intel Xeon).", "r²SCAN+U single point with band energies (44 atoms, 80 k-points, bands at 15 k-points, spin-polarised): 6.3 min on 4 vCPUs (Intel Xeon).", "Together these used 11 vCPU-hours."]}}